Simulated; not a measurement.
{"formula": "BaYF5", "space_group": "P2_1/m", "property": "Bader charges", "method": {"name": "r²SCAN, with Bader's analysis of the density", "program": "our DFT code", "known_error": "In our tests on over 100 crystals, our DFT code's and VASP's mean charges of an element differed by 0.01 e in the median, and by about 0.3 e at most, in perchlorates, where our DFT code's match a calculation with all the electrons."}, "notes": ["A Bader charge is not an oxidation state: in a salt it's usually smaller, and in an alloy it also counts how the atoms share the space.", "Our own script averages the atoms' charges, and gives any maximum of the density on a bond between two like atoms of a non-metal or metalloid to those atoms.", "The remaining notes are on the crystal's structure and ground state.", "The gap of a halide in r²SCAN is typically 25 to 35% too narrow, by our tests."], "structure": {"cell": {"a": 7.56, "b": 7.556, "c": 7.975, "beta": 91.12}, "sites": [["Ba", "2e", 0.1405, 0.25, 0.0344], ["Ba", "2e", 0.6675, 0.25, 0.763], ["Y", "2e", 0.2126, 0.25, 0.5203], ["Y", "2e", 0.6882, 0.25, 0.2419], ["F", "2e", 0.0225, 0.25, 0.723], ["F", "2e", 0.4842, 0.25, 0.0471], ["F", "2e", 0.5146, 0.25, 0.4604], ["F", "2e", 0.9342, 0.25, 0.3895], ["F", "4f", 0.1784, 0.5843, 0.9559], ["F", "4f", 0.2321, 0.0616, 0.316], ["F", "4f", 0.3405, 0.0462, 0.6903]], "relaxed_in": "r²SCAN", "starting_structure": "a calculated one from the Materials Project"}, "values": {"mean_charges_e": {"Ba": 1.74, "Y": 2.4, "F": -0.83}, "mean_basin_volumes_Å3": {"Ba": 23.3, "Y": 12.3, "F": 15.6}}, "ground_state": {"method": "r²SCAN", "program": "our DFT code", "energy_above_hull_meV_per_atom": 62, "magnetic_order": "none"}, "notes_on_the_results": {"notes": ["The remaining notes are on the crystal's structure and ground state.", "The crystal's relaxation began in space group P2_1 with 28 atoms in the primitive cell, and ended within 0.03 Å of the higher symmetry of space group P2_1/m.", "Another structure of this formula, one from the Materials Project in space group C2/c, lies 54 meV per atom below the crystal."]}, "run_times": {"this_property": ["Our DFT code, r²SCAN single point with Bader charges (28 atoms, 90 k-points): 21 s on 16 vCPUs (AMD EPYC)."]}}